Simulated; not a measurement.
{"formula": "Fe2PuCl8", "space_group": "C2/m", "property": "magnetic ground state among collinear orders", "method": {"name": "r²SCAN+U+rVV10 (U = 2.5 eV on Fe)", "program": "dft", "known_error": "On oxides and halides with a U in our tests, it told rightly whether a magnet has a net moment or is an antiferromagnet in 158 of 184, missed measured ordered moments by 0.3 μB on average, and gave an order to 10 of 11 that really have none."}, "notes": ["The moments are spins alone, and a site's is that within a sphere whose radius is about 0.4 of its atom's shortest bond.", "A label such as Cl1 counts that element's sites, in the structure's order.", "The values with spin–orbit coupling rest on a further run, with no atom moved and the spins started along c. All the others leave it out. A small change in an actinide's spin doesn't show that the coupling matters little.", "A partly filled 5f shell has several states in r²SCAN, and a calculation can end in one that is up to 0.1 eV per atom above the lowest, with another gap and another ranking of the magnetic orders.", "The moments on plutonium are the spins alone, without the orbital moment, which opposes the spin and is usually as large or larger. The real moments on plutonium, and their order, may be quite different, or they may vanish. With five 5f electrons plutonium's real moment is about 1 μB at most, and with six it is zero, so a larger spin here doesn't mean a larger real moment.", "The fillings of the 5f orbitals in these states weren't compared, so some of the difference between them may not be a coupling of the spins.", "r²SCAN puts the filled 5f levels of plutonium too high and the empty ones too low, so the real gap may be much wider than r²SCAN's, as it was by 1.5 to 2 eV in our tests of three dioxides."], "caution": "Some of these results are doubtful; see the notes after them.", "values": {"magnetic_order": "antiferromagnetic", "kind_of_order_is_decided_in_this_method": true, "net_moment_μB_per_formula_unit": 0.0, "site_moments_μB": {"Fe": [3.52, -3.52], "Pu": [4.22, -4.22], "Cl1": [0.06, -0.06], "Cl2": [0.1, -0.1], "Cl3": [0.08, -0.08]}, "with_spin_orbit": {"sizes_of_spin_moments_μB": {"Fe": 3.49, "Pu": 3.98}}, "without_it_on_the_same_k_points": {"sizes_of_spin_moments_μB": {"Fe": 3.52, "Pu": 4.22}}, "list_of_orders": [{"order": "the ground state's order (spins opposed in all of the Fe–Pu pairs at 3.42 Å, all of the Fe–Fe pairs at 4.38 Å, all of the Fe–Pu pairs at 4.49 Å and none of the Fe–Fe pairs at 4.99 Å)", "energy_meV_per_magnetic_atom": -77}, {"order": "Fe opposed to Pu (spins opposed in all of the Fe–Pu pairs at 3.42 Å, none of the Fe–Fe pairs at 4.38 Å, all of the Fe–Pu pairs at 4.49 Å and none of the Fe–Fe pairs at 4.99 Å)", "energy_meV_per_magnetic_atom": -75}, {"order": "spins opposed in all of the Fe–Pu pairs at 3.42 Å, none of the Fe–Fe pairs at 4.38 Å, none of the Fe–Pu pairs at 4.49 Å and all of the Fe–Fe pairs at 4.99 Å", "energy_meV_per_magnetic_atom": -72}, {"order": "parallel spins", "energy_meV_per_magnetic_atom": 0}]}, "structure": {"cell": {"a": 12.88, "b": 7.372, "c": 6.24, "beta": 93.21}, "sites": [["Fe", "4i", 0.1866, 0, 0.6306], ["Pu", "2a", 0, 0, 0], ["Cl", "4i", 0.1729, 0, 0.2563], ["Cl", "4i", 0.3474, 0, 0.7555], ["Cl", "8j", 0.084, 0.2386, 0.7446]], "relaxed_in": "r²SCAN+U+rVV10 (U = 2.5 eV on Fe)", "starting_structure": "a calculated one from the Alexandria database"}, "ground_state": {"method": "r²SCAN+U+rVV10", "program": "dft", "energy_above_hull_meV_per_atom": 114}, "notes_on_the_results": {"notes": ["By their coarse meshes of k-points, the list's energies can be several meV off.", "The crystal's relaxation moved far from the starting structure.", "Spins are opposed in all of the Fe–Pu pairs at 3.42 Å and in all of the Fe–Fe pairs at 4.38 Å. The spins form alternating (1 0 −1) layers, 2.9 Å apart.", "This is the lowest state found from 30 collinear starts. The list's distances and energies, per Fe or Pu atom, are from rougher runs with fewer k-points, on one structure close to the final one. With the two compared states relaxed and with the full k-points, this state lies 65 meV per Fe or Pu atom below parallel spins. The list leaves out further states, from −70 up.", "The electrons with a U may settle in several states, and this is the lowest that a search found in this cell."]}}